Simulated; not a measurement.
{"formula": "Ca4In2O", "space_group": "I4_1/amd", "property": "electron–phonon coupling and superconductivity", "method": {"name": "An attempt at harmonic phonons and their coupling to the electrons by linear response in r²SCAN, without spin–orbit coupling, and then at the isotropic Eliashberg equations, with an assumed μ* of 0.13, the conventional value (arXiv:cond-mat/9604124), which we take at the phonons' root mean square energy", "program": "dft"}, "notes": ["The DFT code relaxed the crystal again in r²SCAN, where its volume is the same. Linear response gave its harmonic phonons and their coupling to the electrons, on a mesh that stands for a supercell 15 Å wide. The electrons' smearing of 0.4 eV, with which the phonons were calculated, can hide a weak charge-density wave. For the sums over the Fermi surface, the phonons and their coupling were interpolated onto a much denser mesh."], "caution": "Some of these results are doubtful; see the notes after them.", "values": {"electron_phonon_coupling_lambda": null, "superconducting_temperature_K": null}, "structure": {"origin_choice": 2, "cell": {"a": 4.921, "c": 27.595}, "sites": [["Ca", "8e", 0, 0.25, 0.1254], ["Ca", "8e", 0, 0.25, 0.7902], ["In", "8e", 0, 0.25, 0.2881], ["O", "4a", 0, 0.75, 0.125]], "relaxed_in": "r²SCAN", "starting_structure": "a calculated one, made by putting other elements into a structure from the Materials Project or the Crystallography Open Database and relaxing it with the learned potential PET-OMat"}, "ground_state": {"method": "r²SCAN", "program": "dft", "energy_above_hull_meV_per_atom": 24, "magnetic_order": "none"}, "notes_on_the_results": {"notes": ["No value is given. It is a semimetal or a poor metal, with a plasma energy of 0.7 eV in r²SCAN, whose few carriers depend too much on the functional and the mesh.", "The run's numbers follow all the same. They may be far off.", "Coupling: λ = 0.12, with 0.10 states per eV per atom at r²SCAN's Fermi level. The density of states is averaged over much less than 0.1 eV, and a mean over that range differs from it. The phonons that couple have a logarithmic mean of 13.6 meV and a root mean square of 18.7 meV, so λ⟨ω²⟩ = 42 meV². That product goes inversely as the mass of the atoms that move, so it weighs light atoms most, and compares the strength of scattering only between crystals of like masses. The highest phonon is 47.5 meV.", "Phonons under 11.9 meV give half of λ. By wavevector, the 13% of the zone that couples most strongly gives half. The three lowest of the 42 branches give 22%. By the atoms that move, Ca gives 0.05, In gives 0.06 and O gives 0.01.", "Transition: the isotropic Eliashberg equations give none down to 0.1 K with an assumed repulsion of μ* = 0.13, or even 0.10.", "The coupling makes the electrons 1 + λ = 1.12 times as heavy, and with that their heat capacity over the temperature is γ = 1.91 mJ/(mol K²) per formula unit. The bands alone give a plasma energy of E = 0.7 eV and a Fermi speed of v = 0.20 × 10⁶ m/s, in the mean over directions. With no isotropic transition, no gap, penetration depth or coherence length is given.", "With an eighth of the points on the mesh for the Fermi surface, λ comes out within 1%. The density of states on the mesh for the Fermi surface is 19% above the converged one, so λ is probably about as much too high. The figure that is given for the states at the Fermi level is the converged one, and not the mesh's. The phonons' own mesh wasn't refined. The phonons were calculated directly at none of the wavevectors that would double the primitive cell, so an instability there could be missed.", "The remaining notes are on the crystal's structure and ground state.", "The ground state's bands, in r²SCAN, touch or overlap only slightly, and that functional can close a real gap."], "on_the_method": {"known_error": "In our tests on 39 superconductors it gave 0.3 to 5.5 times the measured transition temperature, and typically 1.3 times, on 20 its λ was typically 1.5 times the value inferred from experiment, and a few metals that hardly superconduct, or don't, got transitions of up to 12 K. Those runs had passed the checks that this one failed."}}, "run_times": {"this_property": ["r²SCAN single point, 2 runs (14 atoms): 8 s (25 k-points) and 12 s (256 k-points) on 4 vCPUs.", "r²SCAN relaxation (14 atoms, 72 k-points, 3 steps): 4 s on 16 vCPUs (AMD EPYC).", "r²SCAN relaxation (14 atoms, 128 k-points, 3 steps): 15 s on 4 vCPUs (Intel Xeon 6975P-C).", "r²SCAN DFPT electron–phonon coupling with its ground state, Boltzmann resistivity and Eliashberg equations (14 atoms, 72 k-points, 9-point q-mesh, 1,944-point fine k- and q-mesh): 28 min on 60 vCPUs (AMD EPYC).", "Together these used 28 vCPU-hours."]}}